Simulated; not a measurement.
{"formula": "NaPu5Cl12", "space_group": "C2/m", "property": "orbital make-up of the electronic states", "method": {"name": "r²SCAN+rVV10, with Löwdin's projections of the states", "program": "our DFT code", "known_error": "In our tests on 61 crystals, our DFT code and VASP agreed within 0.05 eV on a centre and 1 point on a share nine times in ten, but another choice of orbitals often changes a share by 10 to 60% of itself, and typically moves a centre by 0.1 eV, or by 0.3 for an early metal's d and 0.7 for a metal's p."}, "notes": ["Our DFT code projects the states on free atoms' orbitals, made orthogonal by Löwdin's method, and our own script averages over energy, so counts and shares are approximate.", "A shell's centre is the mean energy of the middle 80% of its filled states, over all its element's atoms, and its marks are the means around their 10% and 90% points. Its count includes its share of the bonds, so a formally empty shell has one too.", "Energies are from the Fermi level, and states are counted down to −12 eV, or −17 for Pu 6d and Cl 3p. A shell may have gaps between its marks, so its centre is a mean and needn't be a level. Weight in a distant band can pull a mark far out, and the centre too.", "In reality the 5f states of Pu are much changed by spin–orbit coupling and by correlation, which are left out, so their figures are only a rough guide.", "Densities of states are of both spins, and are converged to about 5%, except beside narrow peaks and in dips. Those at the Fermi level are averaged over about 0.1 eV, so beside a steep edge they take in its tail.", "The rest of the states lies in shells that aren't named, such as most elements' outer s, or in no orbital, as between the atoms. Most metals' empty p shells aren't projected on, so their neighbours' counts and shares take in part of that weight.", "The d shell of Pu is wide enough to take in part of the neighbours' states, so its weight in the filled states and at the Fermi level can be too high.", "The remaining notes are on the crystal's structure and ground state.", "A partly filled 5f shell has several states in r²SCAN, and a calculation can end in one that is up to 0.1 eV per atom above the lowest, with another gap and another ranking of the magnetic orders. In our tests, r²SCAN's volumes for metals with moments on plutonium ran from 6% too small to 10% too large. In our tests, r²SCAN put plutonium's dihalides, Pu₂Cl₅ and Pu₂Br₅ 50 to 150 meV per atom below mixtures of the metal and the trihalide. That is doubtful, since a study of the phase diagram of Pu and PuCl₃ found no lower chloride (Los Alamos report LADC-5728).", "The ground state's moments on plutonium are the spins alone, without the orbital moments that spin–orbit coupling brings. The real moments on plutonium, and their order, may be quite different, and in many such metals they vanish.", "DFT can miss strong correlation in the 5f bands of plutonium, so the real states at the Fermi level may be quite different.", "Without a U, r²SCAN+rVV10 can turn an insulating oxide or halide with moments into a metal.", "r²SCAN+rVV10 can give a metal moments that are too large, or that the real one lacks, and can choose the wrong order."], "caution": "The crystal's structure or ground state is in some doubt; see the notes after the results.", "values": {"filled_shells": {"Pu 6d": {"electrons_per_atom": 1.0, "centre_eV": -6.32, "lower_mark_eV": -7.1, "upper_mark_eV": -3.7}, "Pu 5f": {"electrons_per_atom": 5.8, "centre_eV": -0.63, "lower_mark_eV": -1.4, "upper_mark_eV": -0.1}, "Cl 3p": {"electrons_per_atom": 5.4, "centre_eV": -5.86, "lower_mark_eV": -7.0, "upper_mark_eV": -4.8}}, "states_at_the_fermi_level_per_eV_per_atom": null, "mean_states_per_eV_per_atom_in_ranges_from_the_fermi_level": {"−1.5 to 0 eV": 1.07, "−0.3 to 0 eV": 1.53, "0 to 0.3 eV": 0.19, "0 to 1.5 eV": 0.46}, "shares_at_the_fermi_level_percent": {"Pu 5f": 95, "Cl 3p": 2, "Pu 6d": 2, "the rest": 1}, "states_at_the_fermi_level_per_eV_per_atom_of_its_element": null}, "structure": {"cell": {"a": 8.082, "b": 13.917, "c": 8.774, "beta": 108.01}, "sites": [["Na", "2a", 0, 0, 0], ["Pu", "2d", 0, 0.5, 0.5], ["Pu", "4g", 0, 0.3331, 0], ["Pu", "4h", 0, 0.1672, 0.5], ["Cl", "4i", 0.2085, 0, 0.6249], ["Cl", "4i", 0.3796, 0, 0.1354], ["Cl", "8j", 0.2089, 0.3335, 0.6256], ["Cl", "8j", 0.1216, 0.1667, 0.8647]], "relaxed_in": "r²SCAN+rVV10", "starting_structure": "a calculated one from the Alexandria database"}, "ground_state": {"method": "r²SCAN+rVV10", "program": "our DFT code", "energy_above_hull_meV_per_atom": 75, "magnetic_order": "ferromagnetic"}, "notes_on_the_results": {"notes": ["No value is given for the states at the Fermi level, since the states vary too steeply with energy there for an average to describe them.", "Within 1.5 eV of the Fermi level the density of states, per eV and atom and averaged over about 0.1 eV, is highest (1.88) at −0.95 eV. It stays above half of that from −1.18 to −0.68 eV. Unaveraged, it is under 0.002, as in a gap or a very light band, from about −4.56 to −1.21 eV.", "The remaining notes are on the crystal's structure and ground state.", "The crystal's relaxation moved far from the starting structure.", "The crystal's strongest bonds, judged by their lengths, formed layers before its relaxation, and now form a three-dimensional network."]}, "run_times": {"this_property": ["Our DFT code, r²SCAN+rVV10 single point with density of states (18 atoms, 180 k-points, 800-point k-mesh for the density of states, spin-polarised): 2.5 min on 16 vCPUs (AMD EPYC)."]}}